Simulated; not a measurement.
{"formula": "Cr2SiO4", "space_group": "Fddd", "property": "relaxed structure and ground state", "method": {"name": "r²SCAN0", "program": "dft", "in_general": "The crystal is relaxed with density functional theory in a plane-wave PAW code, using r²SCAN0, a hybrid of r²SCAN with a quarter of exact exchange, with spin. DFT starts from a learned potential's guess (PET-MAD or PET-OMat) where that lies near the starting structure, and from the starting structure too where the guess goes far. A few collinear magnetic orders are tried wherever a moment survives, and the relaxation keeps the starting symmetry unless such an order lowers it. All this is at 0 K, for perfectly ordered crystals, without zero-point energy, spin–orbit coupling, a Hubbard U or long-range dispersion forces. Here r²SCAN relaxes each crystal first and searches its magnetic orders. r²SCAN0 then relaxes it again on a coarser k-mesh, and its energy is corrected to the usual mesh by the change that r²SCAN shows between the two. In HSE06, where we tested it, that leaves an error of about 2 meV per atom in an insulator, and up to 20 in a metal. Where both functionals give a crystal no moments and a gap of over 0.15 eV, and r²SCAN shows that the coarser mesh displaces its structure, that is corrected in the same way."}, "structure": {"origin_choice": 2, "cell": {"a": 5.663, "b": 9.658, "c": 11.134}, "sites": [["Cr", "16f", 0.125, 0.4791, 0.125], ["Si", "8a", 0.125, 0.125, 0.125], ["O", "32h", 0.0433, 0.2712, 0.4508]], "relaxed_in": "r²SCAN0", "starting_structure": "a measured one from the Crystallography Open Database", "before_relaxation": {"space_group": "Fddd", "origin_choice": 2, "cell": {"a": 5.701, "b": 9.585, "c": 11.165}, "sites": [["Cr", "16f", 0.125, 0.4815, 0.125], ["Si", "8a", 0.125, 0.125, 0.125], ["O", "32h", 0.0434, 0.2696, 0.4516]]}}, "values": {"volume_Å3_per_atom": 10.87, "density_g_per_cm3": 4.28, "formation_energy_eV_per_atom": -2.587, "band_gap_eV": 5.11, "least_direct_gap_eV": 5.23, "magnetic_order": "antiferromagnetic", "net_spin_moment_μB_per_formula_unit": 0.0, "largest_atomic_spin_moment_μB": 3.06}, "measured": ["Measured at an unlisted temperature: a = 5.701 Å, b = 9.585 Å and c = 11.165 Å (Miletich et al., Physics and Chemistry of Minerals, 1999; COD 9006641). The relaxed volume is 0.2% smaller. In the measured cell, the relaxed fractional coordinates put every atom within 0.03 Å of its measured place."], "notes_on_the_results": {"notes": ["Relaxed Cr₂SiO₄: space group Fddd, 14 atoms in the primitive cell, 10.87 Å³ per atom, 4.28 g/cm³", "Neighbours: Cr has 6 O (2 at 1.99, 2 at 2.10 and 2 at 2.73 Å) and 1 Cr at 2.82 Å [2 more O at 3.17 Å]. Si has 4 O at 1.62 Å [SiO₄ tetrahedron, angles 104 to 117°]. O has 1 Si at 1.62 Å and 3 Cr (1 at 1.99, 1 at 2.10 and 1 at 2.73 Å). The shortest Cr–Si distance is 3.16 Å and Si–Si 3.95 Å.", "Formation energy: −2.587 eV per atom, from antiferromagnetic bcc Cr (space group Im-3m), Si (space group Fd-3m) and O₂ molecules.", "Magnetism: antiferromagnetic, with no net moment. Spins are opposed in all of the Cr–Cr pairs at 2.82 Å and in all at 3.15 Å. The spins form alternating (011) layers, 1.5 to 2.1 Å apart. The moments within atomic spheres, whose radii are about 0.4 of each atom's shortest bond and so grow with it, are Cr ±3.06 μB. r²SCAN searched the magnetic orders from 19 collinear starts, and its best with opposed spins was then relaxed in r²SCAN0, as were parallel spins. In r²SCAN0 it lies 120 meV per Cr below them. In r²SCAN itself, the best order with opposed spins lies 220 meV per Cr below parallel spins.", "r²SCAN had relaxed the crystal to 10.89 Å³ per atom.", "Band gap (r²SCAN0): 5.11 eV, indirect, from a point near k = (0.8, 0, 0) to Γ. The least direct gap is 5.23 eV, at Γ. On this structure r²SCAN's gap is 2.17 eV, and direct. Here k is in the reciprocal axes of the conventional cell."]}, "run_times": {"this_calculation": ["r²SCAN single point, 26 runs (spin-polarised): from 6 s (14 atoms, 45 k-points, light settings) to 41 s (28 atoms, 64 k-points, light settings) on 4 vCPUs, summing to 6.5 min.", "r²SCAN single point, 5 runs (spin-polarised): from 7 s (28 atoms, 24 k-points, light settings) to 15 s (28 atoms, 144 k-points) on 16 vCPUs, summing to 52 s.", "r²SCAN relaxation, 5 runs (spin-polarised): from 12 s (14 atoms, 4×4×4 k-mesh, 7 steps) to 42 s (28 atoms, 32 k-points, 5 steps) on 4 vCPUs, summing to 2.2 min.", "r²SCAN relaxation (28 atoms, 32 k-points, spin-polarised, 8 steps): 4 s on one H100 GPU.", "r²SCAN relaxation (28 atoms, 32 k-points, spin-polarised, 13 steps): 12 min on 4 vCPUs (Intel Xeon Platinum 8488C).", "r²SCAN0 single point, 2 runs (14 atoms, 45 k-points, spin-polarised): 19 to 25 s each on 16 vCPUs (AMD EPYC).", "PBEsol+U single point, 4 runs (14 atoms, 3×3×3 k-mesh, spin-polarised): 4 to 8 s each on 4 vCPUs, summing to 22 s.", "PBEsol+U search for the lowest filling of the orbitals, 2 runs (14 atoms, 3×3×3 k-mesh, spin-polarised, light settings): 12 to 17 s each on 4 vCPUs.", "r²SCAN0 single point, 2 runs (14 atoms, 45 k-points, spin-polarised): 46 s to 2.1 min each on 16 vCPUs.", "r²SCAN0 relaxation, 2 runs (14 atoms, 45 k-points, spin-polarised): 91 s (5 steps) and 96 s (6 steps) on 16 vCPUs (Intel Xeon).", "r²SCAN single point with band energies, 2 runs (14 atoms, 240 k-points, spin-polarised): 11 s (bands at 4 k-points) and 16 s (bands at 71 k-points) on 16 vCPUs (AMD EPYC).", "r²SCAN0 single point with band energies (14 atoms, 45 k-points, bands at 2 k-points, spin-polarised): 38 s on 16 vCPUs (AMD EPYC).", "Together these used 3.8 vCPU-hours and 4 s of an H100."]}}